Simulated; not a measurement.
{"formula": "SrAg2Au10", "space_group": "Fmmm", "property": "Mössbauer parameters", "of": {"nucleus": "197Au"}, "method": {"name": "r²SCAN", "program": "dft", "known_error": "Those of linear gold(I) were 11 to 38% too small, and those of square-planar gold(III) up to 1.9 mm/s off, most of all where the measured one is near zero."}, "notes": ["Spin–orbit coupling is left out, which can move the gradients at and beside Au. In our tests it moved some heavy elements' by next to nothing, and Bi's in Bi₂Se₃ by over half.", "Where the asymmetry is near 1, the signs and Vzz's axis say little."], "structure": {"cell": {"a": 5.634, "b": 13.33, "c": 13.389}, "sites": [["Sr", "4a", 0, 0, 0], ["Ag", "8e", 0.25, 0.25, 0], ["Au", "8d", 0.25, 0, 0.25], ["Au", "16m", 0, 0.1092, 0.3921], ["Au", "16m", 0, 0.1759, 0.1732]], "relaxed_in": "r²SCAN", "starting_structure": "a calculated one from the Alexandria database"}, "values": {"sites": {"Au1": {"isomer_shift_mm_per_s": null, "quadrupole_splitting_mm_per_s": -2.0, "Vzz_1e21_V_per_m2": -16.7, "asymmetry": 0.9, "Vzz_axis": "at 42° to its shortest bond (to Au)"}, "Au2": {"isomer_shift_mm_per_s": null, "quadrupole_splitting_mm_per_s": -2.15, "Vzz_1e21_V_per_m2": -20.2, "asymmetry": 0.12, "Vzz_axis": "at 32° to its shortest bond (to Ag)"}, "Au3": {"isomer_shift_mm_per_s": null, "quadrupole_splitting_mm_per_s": -1.27, "Vzz_1e21_V_per_m2": -10.7, "asymmetry": 0.84, "Vzz_axis": "at 86° to its shortest bond (to Au)"}}}, "ground_state": {"method": "r²SCAN", "program": "dft", "energy_above_hull_meV_per_atom": 50, "magnetic_order": "none"}, "notes_on_the_results": {"notes": ["The parameters are for atoms at rest. Velocities are for the γ ray of 77.3 keV. The splitting has the sign of eQVzz, for the ground level's tabulated quadrupole moment Q of +547 mb (Stone, IAEA, INDC(NDS)-0833, 2021). A site's number counts its element's sites in the structure's order.", "At Au1 the isomer shift comes out as +0.22 mm/s.", "At Au2 the isomer shift comes out as +0.96 mm/s.", "At Au3 the isomer shift comes out as +0.75 mm/s.", "By Löwdin's projections in the DFT code, Au1's d orbitals hold 9.74 electrons, and dxy + dx²−y² − (dxz + dyz)/2 − dz² is +0.03, with z along the axis of Vzz; Au2's d orbitals hold 9.76 electrons, and dxy + dx²−y² − (dxz + dyz)/2 − dz² is +0.03, with z along the axis of Vzz; Au3's d orbitals hold 9.81 electrons, and dxy + dx²−y² − (dxz + dyz)/2 − dz² is +0.01, with z along the axis of Vzz. These counts move charge from anions to cations, so they compare only between sites with like neighbours, and to about 0.03 electron. A positive imbalance makes Vzz more positive, but uneven p orbitals, which aren't counted, often outweigh it.", "The isomer shift is against a source in Pt, from the density at the nucleus by a straight line that is fitted to the measured shifts of 12 sites. It misses those by nearly a fifth of their range, so the shift isn't given as a value."]}, "run_times": {"this_property": ["r²SCAN single point with electric field gradients (13 atoms, 768 k-points): 99 s on 4 vCPUs (Intel Xeon).", "r²SCAN single point with electric field gradients on a coarser k-mesh as a check (13 atoms, 360 k-points): 90 s on 4 vCPUs (Intel Xeon).", "r²SCAN single point (13 atoms, 360 k-points): 18 s on 16 vCPUs (Intel Xeon).", "Together these used 17 vCPU-minutes."]}}